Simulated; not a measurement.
{"formula": "RbNaSe3", "space_group": "Cmc2_1", "property": "band gap", "method": {"name": "HSE06, without phonons or spin–orbit coupling, but for the values that name the coupling", "program": "dft", "known_error": "In our tests on 150 semiconductors to which it gave 1 to 4 eV, HSE06 missed the measured gap by 0.3 eV on average, and was up to about 1 eV too narrow in ionic ones."}, "notes": ["HSE06's band edges were sought on its k-mesh, at points where the ground state's bands lie at or near their edges, and where its own levels pointed to a narrower gap. So a place that symmetry doesn't fix is usually taken from those bands, and is only rough.", "Coordinates of k are in the reciprocal axes of the conventional cell."], "values": {"band_gap_eV": 1.77, "gap_type": "indirect", "valence_top_at": "near k = (0.58, 0, 0)", "conduction_bottom_at": "near k = (0, 0.67, 0)", "least_direct_gap_eV": 1.88, "least_direct_gap_at": "zone-boundary point k = (0, 1, 0)", "band_gap_with_spin_orbit_eV": 1.76}, "structure": {"cell": {"a": 7.569, "b": 9.775, "c": 7.908}, "sites": [["Rb", "4a", 0, 0.0094, 0], ["Na", "4a", 0, 0.3661, 0.0467], ["Se", "4a", 0, 0.332, 0.5853], ["Se", "8b", 0.2427, 0.2779, 0.7658]], "relaxed_in": "r²SCAN+rVV10", "starting_structure": "a calculated one, made by putting other elements into a structure from the Materials Project or the Crystallography Open Database and relaxing it with the learned potential PET-OMat"}, "ground_state": {"method": "r²SCAN+rVV10", "program": "dft", "energy_above_hull_meV_per_atom": 24, "band_gap_eV": 1.16, "magnetic_order": "none"}, "notes_on_the_results": {"notes": ["The gap with spin–orbit coupling is HSE06's, less the 0.01 eV that the coupling takes from the gap in r²SCAN on this structure."]}, "run_times": {"this_property": ["HSE06 single point with band energies (10 atoms, 64 k-points, bands at 2 k-points): 77 s on 16 vCPUs (Intel Xeon).", "r²SCAN single point, 2 runs (10 atoms): 8 s (36 k-points) and 41 s (128 k-points) on 4 vCPUs.", "r²SCAN single point with band energies, 3 runs (10 atoms, 36 k-points): from 9 s (bands at 18 k-points) to 51 s (bands at 53 k-points) on 4 vCPUs, summing to 85 s.", "r²SCAN+SOC single point with band energies (10 atoms, 36 k-points, with a search for the band edges over many further k-points): 54 s on 16 vCPUs (Intel Xeon).", "Together these used 44 vCPU-minutes.", "Of these, the runs added for a study of the band edges with spin–orbit coupling (methods run: r²SCAN, r²SCAN+SOC) used 23 vCPU-minutes.", "A calculation may also rest on runs that weren't added for it."]}}